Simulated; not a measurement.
{"formula": "Cs2RbSnSb2", "space_group": "Ibam", "property": "Mössbauer parameters", "of": {"nucleus": "121Sb"}, "method": {"name": "r²SCAN+rVV10", "program": "dft", "known_error": "In our tests its isomer shifts missed 16 measured ones by 0.5 mm/s on average, and its quadrupole couplings missed 83 measured ones of various elements, three of them Sb's, by 10% in the median."}, "notes": ["The parameters are for atoms at rest. Velocities are for the γ ray of 37.13 keV. The coupling is eQVzz, for the ground level's tabulated quadrupole moment Q of −543 mb (Stone, IAEA, INDC(NDS)-0833, 2021).", "The isomer shift is against InSb, from the density at the nucleus by a straight line that is fitted to the measured shifts of 16 sites. In our tests that line put InSb itself at +0.47 mm/s, and not at zero. How well it ranks similar crystals hasn't been tested.", "Spin–orbit coupling is left out, which can move the gradients at and beside Sn and Sb. In our tests it moved some heavy elements' by next to nothing, and Bi's in Bi₂Se₃ by over half."], "structure": {"cell": {"a": 8.336, "b": 16.845, "c": 7.636}, "sites": [["Cs", "8j", 0.2412, 0.3272, 0], ["Rb", "4a", 0, 0, 0.25], ["Sn", "4b", 0.5, 0, 0.25], ["Sb", "8j", 0.1931, 0.5998, 0]], "relaxed_in": "r²SCAN+rVV10", "starting_structure": "a calculated one from the Alexandria database"}, "values": {"sites": {"Sb": {"isomer_shift_mm_per_s": -0.01, "quadrupole_coupling_mm_per_s": 12.94, "Vzz_1e21_V_per_m2": -29.5, "asymmetry": 0.59, "Vzz_axis": "at 89° to its shortest bond (to Sn)"}}}, "ground_state": {"method": "r²SCAN+rVV10", "program": "dft", "energy_above_hull_meV_per_atom": 75, "magnetic_order": "none"}, "notes_on_the_results": {"notes": ["By Löwdin's projections, Sb's valence shell holds 1.66 s and 3.85 p electrons, of which the p orbital along the axis of Vzz holds 1.54 electrons, and the two across it 1.15 each on average. These counts move charge from anions to cations, so they compare only between sites with like neighbours, and to about 0.03 electron. In our tests such counts followed large changes of a gradient, but not always those of about 10%. In a few test crystals an s electron was worth about −19 mm/s of shift, and a p electron +1."]}, "run_times": {"this_property": ["r²SCAN+rVV10 single point with electric field gradients, 2 runs (12 atoms): 21 s (360 k-points) and 23 s (200 k-points) on 16 vCPUs (Intel Xeon).", "r²SCAN+rVV10 single point (12 atoms, 200 k-points): 40 s on 16 vCPUs (Intel Xeon).", "Together these used 22 vCPU-minutes."]}}